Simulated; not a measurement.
{"formula": "Al2SiO5", "space_group": "Pm", "property": "band gap", "method": {"name": "HSE06, without phonons or spin–orbit coupling, but for the values that name the coupling", "program": "dft"}, "caution": "The crystal's structure or ground state is in some doubt; see the notes after the results.", "values": {"band_gap_eV": 6.17, "gap_type": "direct", "valence_top_at": "Γ", "conduction_bottom_at": "Γ", "least_direct_gap_eV": 6.17, "band_gap_with_spin_orbit_eV": 6.17}, "measured": ["Measured on Al2SiO5 (Pnma): band gap 9.1 eV (single crystal, XPS valence edge plus core-level electron energy loss onset)."], "structure": {"cell": {"a": 11.058, "b": 5.648, "c": 11.067, "beta": 92.8}, "sites": [["Al", "1a", 0, 0, 0], ["Al", "1a", 0.0051, 0, 0.4866], ["Al", "1a", 0.1774, 0, 0.3045], ["Al", "1a", 0.4906, 0, 0.9949], ["Al", "1a", 0.8206, 0, 0.8177], ["Al", "1b", 0.1989, 0.5, 0.793], ["Al", "1b", 0.5192, 0.5, 0.6207], ["Al", "1b", 0.677, 0.5, 0.3057], ["Al", "2c", 0.2494, 0.2522, 0.0542], ["Al", "2c", 0.2638, 0.2496, 0.5487], ["Al", "2c", 0.749, 0.2432, 0.0605], ["Al", "2c", 0.7689, 0.2519, 0.5613], ["Si", "1a", 0.3092, 0, 0.8061], ["Si", "1a", 0.5237, 0, 0.5016], ["Si", "1a", 0.7005, 0, 0.3151], ["Si", "1b", 0.009, 0.5, 0.1158], ["Si", "1b", 0.0154, 0.5, 0.608], ["Si", "1b", 0.2011, 0.5, 0.2987], ["Si", "1b", 0.4985, 0.5, 0.1124], ["Si", "1b", 0.7054, 0.5, 0.8084], ["O", "1a", 0.0267, 0, 0.3341], ["O", "1a", 0.1583, 0, 0.5456], ["O", "1a", 0.2398, 0, 0.1608], ["O", "1a", 0.244, 0, 0.9386], ["O", "1a", 0.3816, 0, 0.5331], ["O", "1a", 0.451, 0, 0.8413], ["O", "1a", 0.5598, 0, 0.3586], ["O", "1a", 0.6385, 0, 0.047], ["O", "1a", 0.774, 0, 0.6659], ["O", "1a", 0.7768, 0, 0.4455], ["O", "1a", 0.8579, 0, 0.0645], ["O", "1a", 0.9723, 0, 0.8484], ["O", "1b", 0.0456, 0.5, 0.7503], ["O", "1b", 0.0559, 0.5, 0.2591], ["O", "1b", 0.1497, 0.5, 0.5503], ["O", "1b", 0.2426, 0.5, 0.9449], ["O", "1b", 0.2614, 0.5, 0.1676], ["O", "1b", 0.3715, 0.5, 0.5597], ["O", "1b", 0.5242, 0.5, 0.2565], ["O", "1b", 0.5631, 0.5, 0.7737], ["O", "1b", 0.636, 0.5, 0.0555], ["O", "1b", 0.7433, 0.5, 0.4515], ["O", "1b", 0.7708, 0.5, 0.6762], ["O", "1b", 0.8628, 0.5, 0.0874], ["O", "2c", 0.0703, 0.2656, 0.056], ["O", "2c", 0.2437, 0.2642, 0.3722], ["O", "2c", 0.2674, 0.2377, 0.7291], ["O", "2c", 0.4266, 0.2613, 0.0599], ["O", "2c", 0.5872, 0.2377, 0.5604], ["O", "2c", 0.7315, 0.2353, 0.2391], ["O", "2c", 0.7533, 0.2647, 0.8839], ["O", "2c", 0.942, 0.265, 0.5545]], "relaxed_in": "r²SCAN", "starting_structure": "a calculated one from the Alexandria database"}, "ground_state": {"method": "r²SCAN", "program": "dft", "energy_above_hull_meV_per_atom": 57, "band_gap_eV": 5.08, "magnetic_order": "none"}, "notes_on_the_results": {"notes": ["Spin–orbit coupling doesn't change the gap in r²SCAN on this structure, and so is taken not to change HSE06's.", "The remaining notes are on the crystal's structure and ground state.", "The crystal lies 57 meV per atom above another structure of this formula, a measured one (COD 9001836) in space group P-1."], "on_the_method": {"known_error": "In our tests on 19 crystals other than halides to which it gave over 6 eV, HSE06 missed the measured gap, mostly an edge of absorption, by 0.65 eV on average, and was usually too narrow."}}, "run_times": {"this_property": ["HSE06 single point with band energies (64 atoms, 8 k-points, bands at 4 k-points): 49 s on 32 vCPUs (AMD EPYC).", "r²SCAN+SOC single point with band energies (64 atoms, 12 k-points, with a search for the band edges over many further k-points): 5.6 min on 16 vCPUs (AMD EPYC).", "Together these used 1.9 vCPU-hours.", "Of these, the runs added for a study of the band edges with spin–orbit coupling (methods run: r²SCAN+SOC) used 90 vCPU-minutes.", "A calculation may also rest on runs that weren't added for it."]}}